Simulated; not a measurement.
{"film": "amorphous In₂O₃", "defect": "one added H", "method": "Plane-wave PAW DFT in VASP 6.6.1, with the potentials In_d, Ga_d_GW, Zn, O and H, at 450 eV, in a periodic amorphous cell of about 72 metal atoms, made self-consistent at the one k-point (¼, ¼, ¼). Each run begins with a rough one in PBEsol, which in a charged cell gives a BRMIX warning, as it starts from neutral atoms. Every run is a single point at a structure that r²SCAN relaxed in our DFT code, in a cell that a learned potential had quenched. A defect's structure is a minimum from a search about one site. It needn't be the lowest there, nor its charge the stable one. The cell has one defect for about 100 O, and a uniform background cancels any charge. Its O are matched to the perfect film's by the least movement, which also names any vacant site, and a distance from the defect is from the nearest of that site and its H. r²SCAN and LAK are meta-GGAs, and HSE06 is a screened hybrid. A shift is a core electron's binding energy, as XPS sees it, less its element's mean in the perfect cell. An initial-state shift has no hole, and is that of the depth of r²SCAN's 1s level, for the metals too. A shift with the hole comes from the cost in total energy of taking an electron from one atom's O 1s, In 3d, Ga 2p or Zn 2p shell and out of the cell, while the valence electrons relax, without spin, and the atoms and the other core electrons are held. That cost less the 1s level's depth is set against its mean over eight O, or two atoms of that metal, drawn at random from the perfect cell, and the difference is added to the initial-state shift. A defect's cell is aligned with the perfect one on the levels of the half of the atoms that lie furthest from the defect. The atoms described are any hydroxyl's O, the nearest metal to any H on metal and, where electrons are trapped, the nearby metal or pair of metals whose spheres gain most s electrons in r²SCAN. Beside an H, those must also match the metals that hold the electrons in our DFT code. If that leaves no O or no metal, the most changed one is added, which is that within 4 Å whose 1s level the defect moves most, up or down. In, Ga and Zn count as bonded to O within 2.65, 2.35 and 2.5 Å, and to H within 2.45, 2.2 and 2.25, and H to O within 1.3.", "film's_making": "The film is modelled by 7 cubic, periodic and stoichiometric cells of 180 atoms, with no surface and no hydrogen of their own. A learned potential cooled each from a melt, at 30 K/ps from 1,900 to 700 K, at no pressure. Most compositions were cooled more slowly, but those like this one then tend to crystallise. 5 more of this film's cells were dropped for beginning to crystallise. r²SCAN relaxed the cells to zero pressure, though a cube keeps a shear stress of about 1 GPa, and aged them: it put a vacancy (neutral, and +2) or a proton at each O, or a hydride beside each metal atom, relaxed, undid that and relaxed again, and kept any form that was over 0.04 eV lower with no O–O or metal–metal bond. A wider search can still find lower ones. A sputtered or ALD film isn't made so, and its structure may differ.", "known_errors": "An initial-state shift can have the wrong sign beside a defect: in our first 450 or so defects, r²SCAN's hole added 0.4 to 1.0 eV at a hydroxyl, and took 0.3 to 1.0 eV from a metal with trapped electrons, 0.2 ± 0.1 from a hydride's metal and 0.1 ± 0.2 from an O beside a vacancy. Beside a charged defect that was alone, with no free carriers, the shifts would be roughly 0.2 eV higher for each positive charge and lower for each negative one, which can be 100% of them, and that isn't added. The few drawn atoms leave the zero of the shifts with a hole unsure by about 0.04 eV, or 8% of a shift of 0.5 eV. In five defects' cells, a cutoff of 600 eV or four k-points moved r²SCAN's shifts by at most 0.01 eV, or 2% of their mean size. Between gases, such shifts were within about 5% of those of PySCF with all electrons, though each metal had only two or three gases. No larger cell was tried, and no second code has repeated a film.", "lab_check": "Against hydroxyls' measured O 1s shifts in eight crystalline hydroxides and oxyhydroxides, r²SCAN's were 14% (0.16 eV) off on average, mostly too small, which passes our bar of 25%. LAK's and HSE06's were 12% off. In amorphous InGaZnO₄, ZnGa₂O₄ and ZnAl₂O₄, seven separations of O 1s from a metal's line, less the same in that metal's own oxide, were 92% (0.23 eV) off in r²SCAN, which misses that bar, though the sources themselves scatter by 0.1 to 0.3 eV. The shifts of metal–metal bonds in GaSe and InSe had the right sign and were 33% too small, but are too few for a test. No shift at a vacancy or a hydride was checked.", "series": "XPS shifts: added H atoms in amorphous In₂O₃", "cell": {"name": "cell 7, site 157", "atoms_with_no_defect": "In72 O108", "side_Å": 13.59, "film's_density_g/cm³": 6.77}, "charge": "−1", "hydrogen_is": "H on metal", "atoms_within_4_Å_of_the_defect_or_described_below,_by_their_numbers_in_this_cell,_xyz_in_Å": "H 180: 0.00 0.00 0.00; In 48: 0.27 1.45 1.13; O 168: -0.34 -2.24 -1.46; O 122: 1.63 0.04 2.23; In 66: -0.42 -0.58 -2.67; In 24: -0.17 -2.73 0.49; O 169: 1.35 2.52 -0.42; O 166: 2.84 -0.11 -0.95; O 103: -1.46 2.58 0.57; In 32: 2.81 -1.03 0.90; O 79: -0.98 0.94 2.85; O 96: -2.25 0.30 -2.20; O 157: -3.17 -0.44 0.83; O 148: -1.04 -2.22 2.26; O 149: 0.49 1.23 -3.22; O 75: 1.82 -2.80 1.03; In 65: 2.25 1.67 -2.10; In 56: -2.49 2.16 -1.33; In 26: 0.12 -0.81 3.49; In 50: -2.86 1.39 1.87", "about_this_form": ["This form came from a search for H on metal, which usually isn't the lowest at this charge: in r²SCAN a hydroxyl beside a metal–metal bond is often lower."], "atoms": [{"line": "O 1s of atom 122", "is": "the most changed O within 4 Å", "neighbours_(and_how_many_O_each_metal_has)": "In at 2.07 Å (4 O), In at 2.14 Å (5 O), In at 2.19 Å (6 O), In at 2.25 Å (5 O)", "from_the_defect_Å": 2.76, "in_the_perfect_film": "In at 2.08 Å (4 O), In at 2.15 Å (5 O), In at 2.26 Å (6 O), In at 2.28 Å (6 O)", "moved_from_there_Å": 0.29, "initial-state_shift_in_r²SCAN_eV": 0.35, "of_which_the_change_from_the_perfect_film_eV": -0.23, "shift_with_the_hole_eV": {"r²SCAN": 0.35, "LAK": 0.35, "HSE06": 0.35}}, {"line": "In 3d of atom 48", "is": "the nearest metal to an H on metal", "neighbours": "O at 2.14, 2.17, 2.18, 2.25 and 2.28 Å; H at 1.85 Å; nearest metal In at 3.21 Å", "from_the_defect_Å": 1.85, "in_the_perfect_film": "O at 2.09, 2.12, 2.12, 2.24, 2.26 and 2.51 Å; nearest metal In at 3.13 Å", "moved_from_there_Å": 0.83, "initial-state_shift_in_r²SCAN_eV": -0.18, "of_which_the_change_from_the_perfect_film_eV": -0.42, "shift_with_the_hole_eV": {"r²SCAN": -0.34, "LAK": -0.35, "HSE06": -0.4}}], "other_atoms_within_4_Å": {"columns": "the atom (and its neighbours), its distance from the defect in Å, its initial-state shift in r²SCAN, and the change in that from the perfect film, in eV", "rows": ["O 168 (In3) 2.70 -0.11 -0.08", "In 66 (5 O) 2.76 -0.45 -0.06", "In 24 (4 O) 2.78 0.29 -0.05", "O 169 (In4) 2.89 0.13 -0.12", "O 166 (In4) 3.00 0.24 -0.06", "O 103 (In4) 3.02 0.17 -0.07", "In 32 (4 O) 3.12 0.47 -0.02", "O 79 (In3) 3.15 -0.49 -0.12", "O 96 (In3) 3.16 -0.53 -0.07", "O 157 (In3) 3.31 -0.42 0.01", "O 148 (In3) 3.33 0.25 0.04", "O 149 (In4) 3.49 0.18 -0.05", "O 75 (In3) 3.49 0.19 -0.04", "In 65 (6 O) 3.50 -0.17 -0.09", "In 56 (5 O) 3.55 0.12 0.00", "In 26 (5 O) 3.58 0.19 0.01", "In 50 (6 O) 3.69 -0.27 0.03"]}, "initial-state_shifts_in_r²SCAN_of_the_cell's_108_O": {"mean_change_from_the_perfect_film_of_the_11_within_4_Å_eV": -0.07, "greatest_eV": {"here": 0.82, "at_the_same_sites_in_the_perfect_film": 0.82}, "number_over_+0.8_eV": {"here": 1, "at_the_same_sites_in_the_perfect_film": 1}}, "rough_addition_to_the_shifts_beside_the_defect_if_it_were_alone,_with_no_background_or_free_carriers,_as_a_point_charge_in_the_film's_calculated_static_permittivity_eV": -0.15, "mean_seconds_for_one_hole_on_16_vCPUs,_with_the_last_two_starting_from_r²SCAN's_orbitals": {"the start in PBEsol": 319, "r²SCAN": 454, "LAK": 808, "HSE06": 2920}, "run_times": ["r²SCAN ground state, with core levels and field gradients, in VASP, 2 runs (180 to 181 atoms): 506 to 518 s each on 16 vCPUs (AMD EPYC, Intel Xeon).", "single points with a core hole in r²SCAN, then LAK, then HSE06, in VASP, 2 runs (181 atoms): 4,224 to 4,782 s each on 16 vCPUs (AMD EPYC).", "LAK ground state, with core levels and field gradients, in VASP (181 atoms): 560 s on 16 vCPUs (AMD EPYC).", "HSE06 ground state, with core levels and field gradients, in VASP (181 atoms): 2,792 s on 16 vCPUs (AMD EPYC)."]}